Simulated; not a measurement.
{"formula": "Ba3Sr4In4", "space_group": "Immm", "property": "electric field gradients and quadrupole couplings", "method": {"name": "r²SCAN", "program": "dft", "known_error": "In our tests on 74 crystals, none a known magnet or with a U, 83 quadrupole couplings lay typically 10% from the measured ones, but small ones can be far off, and in four salts with nearly degenerate d orbitals Fe's Mössbauer splittings were mostly 1.6 to 3 times too large."}, "notes": ["The gradients are for atoms at rest. Vzz is the tensor's principal value of largest size. A coupling is the size of eQVzz/h, for the isotope's tabulated quadrupole moment Q (Stone, IAEA, INDC(NDS)-0833, 2021). A site's number counts its element's sites in the structure's order.", "Spin–orbit coupling is left out, which can move the gradients at and beside In. In our tests it moved some heavy elements' by next to nothing, and Bi's in Bi₂Se₃ by over half.", "The gradients are those of the magnetic state, whose order, uneven filling of the orbitals or slight distortion can give a site a gradient or an asymmetry that the structure's symmetry forbids. Where it makes a site's atoms differ, the largest is given. An NQR line leaves out the hyperfine field of that order, which would split it."], "caution": "Some of these results are doubtful; see the notes after them.", "structure": {"cell": {"a": 5.781, "b": 8.656, "c": 18.703}, "sites": [["Ba", "2a", 0, 0, 0], ["Ba", "4j", 0.5, 0, 0.3903], ["Sr", "8l", 0, 0.2826, 0.3255], ["In", "4h", 0, 0.1626, 0.5], ["In", "4i", 0, 0, 0.2001]], "relaxed_in": "r²SCAN", "starting_structure": "a calculated one from the Alexandria database"}, "values": {"sites": {"Ba1": {"Vzz_1e21_V_per_m2": -7.35, "asymmetry": 0.37, "isotope": "137Ba", "quadrupole_coupling_size_MHz": 41.9, "highest_NQR_line_MHz": 21.4}, "Ba2": {"Vzz_1e21_V_per_m2": 4.95, "asymmetry": 0.61, "isotope": "137Ba", "quadrupole_coupling_size_MHz": 28.2, "highest_NQR_line_MHz": 15.0}, "Sr": {"Vzz_1e21_V_per_m2": 1.81, "asymmetry": 0.09, "isotope": "87Sr", "quadrupole_coupling_size_MHz": 13.3, "highest_NQR_line_MHz": 2.22}, "In1": {"Vzz_1e21_V_per_m2": 5.51, "asymmetry": 0.52, "Vzz_axis": "along c", "isotope": "115In", "quadrupole_coupling_size_MHz": 103, "highest_NQR_line_MHz": 16.8}, "In2": {"Vzz_1e21_V_per_m2": 3.95, "asymmetry": 1.0, "isotope": "115In", "quadrupole_coupling_size_MHz": 73.8, "highest_NQR_line_MHz": 11.2}}}, "ground_state": {"method": "r²SCAN", "program": "dft", "energy_above_hull_meV_per_atom": 48, "magnetic_order": "ferrimagnetic", "kind_of_order_is_decided_in_this_method": false}, "notes_on_the_results": {"notes": ["By Löwdin's projections, In1's p orbital along the axis of Vzz holds 0.76 electrons, and the two across it 0.80 each on average; In2's p orbital along the axis of Vzz holds 0.85 electrons, and the two across it 0.91 each on average. These counts move charge from anions to cations, so they compare only between sites with like neighbours, and to about 0.03 electron. In our tests an imbalance of under 0.2 electron followed the gradient poorly.", "At Ba1, Ba2 and Sr, a coarser mesh of k-points may change the gradient by up to a quarter, or by 0.04 × 10²¹ V/m² where it is small.", "Where the asymmetry is near 1, Vzz's sign and axis say little.", "The remaining notes are on the crystal's structure and ground state.", "The magnetic order is undecided, since a rougher run with opposed spins, which are slight within the atomic spheres, ended near or below parallel spins and wasn't followed up. DFT often gives a metal weak moments that the real one lacks, so this one's may not be real."]}, "run_times": {"this_property": ["r²SCAN single point with electric field gradients, 2 runs (11 atoms, spin-polarised): 42 s (192 k-points) and 70 s (432 k-points) on 16 vCPUs (Intel Xeon).", "r²SCAN single point (11 atoms, 192 k-points, spin-polarised): 1.9 min on 16 vCPUs (Intel Xeon).", "Together these used 61 vCPU-minutes."]}}